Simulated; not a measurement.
{"formula": "Ba4Ta2O9", "space_group": "P6_3/m", "property": "band gap", "method": {"name": "HSE06, without phonons or spin–orbit coupling, but for the values that name the coupling", "program": "dft"}, "notes": ["The change that spin–orbit coupling makes to the gap is from HSE06 made self-consistent with it."], "values": {"band_gap_eV": 5.59, "gap_type": "indirect, but nearly direct", "valence_top_at": "M", "conduction_bottom_at": "Γ", "least_direct_gap_eV": 5.62, "least_direct_gap_at": "M", "band_gap_with_spin_orbit_eV": 5.58, "least_direct_gap_with_spin_orbit_eV": 5.61}, "structure": {"cell": {"a": 6.095, "c": 16.528}, "sites": [["Ba", "2a", 0, 0, 0.25], ["Ba", "2b", 0, 0, 0], ["Ba", "4f", "1/3", "2/3", 0.1336], ["Ta", "4f", "1/3", "2/3", 0.6596], ["O", "6h", 0.4738, 0.046, 0.25], ["O", "12i", 0.1089, 0.3562, 0.6084]], "relaxed_in": "r²SCAN", "starting_structure": "a calculated one from the Materials Project"}, "ground_state": {"method": "r²SCAN", "program": "dft", "energy_above_hull_meV_per_atom": 0, "band_gap_eV": 4.59, "band_gap_with_spin_orbit_eV": 4.58, "magnetic_order": "none"}, "notes_on_the_results": {"notes": ["The remaining notes are on the crystal's structure and ground state.", "The crystal's relaxation began in space group P2_1/c with 60 atoms in the primitive cell, and ended within 0.03 Å of the higher symmetry of space group P6_3/m."], "on_the_method": {"known_error": "In our tests on 35 oxides of early transition metals to which it gave over 4 eV, HSE06's gap was always wider than the measured one, mostly an edge of absorption, by 1.0 eV on average."}}, "run_times": {"this_property": ["HSE06 single point with band energies, 2 runs (30 atoms, bands at 1 k-point): 27 s (9 k-points) and 34 s (18 k-points) on 16 vCPUs (AMD EPYC).", "HSE06+SOC single point with band energies (30 atoms, 9 k-points, bands at 1 k-point): 91 s on 32 vCPUs (AMD EPYC).", "Together these used 65 vCPU-minutes."]}}